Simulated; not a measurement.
{"formula": "VO2", "space_group": "Pnma", "property": "plasma frequency and Fermi velocity", "method": {"name": "r²SCAN+U (U = 1 eV on V)", "program": "The DFT code and BoltzTraP2 26.3.1", "known_error": "In our tests on 28 metals, its plasma frequencies missed the measured ones by 13% in the median and were mostly too high, most of all in the magnets Fe and FeSn, at 1.7 and 2.6 times the measured."}, "notes": ["The sums over the Fermi surface are at 300 K, without spin–orbit coupling. The plasma frequency is Drude's, unscreened. All electrons are taken to have one mean free path λ, which isn't calculated. Correlations that make electrons heavier are left out.", "These figures depend on the U, and this method can leave a real Mott insulator metallic.", "These are the figures of the magnetic order that is given, and can change much with that order.", "The remaining notes are on the crystal's structure and ground state.", "A real form can lie above another if it is made at high pressure or temperature. DFT can also misrank two forms, as r²SCAN puts rutile above anatase, and hcp Co above bcc.", "r²SCAN+U can choose the wrong magnetic order, or give one to a crystal that really has none.", "A U can give moments to a compound with one d electron that really has none, as it does the metal SrVO₃, and VO₂, whose ions really pair."], "caution": "Some of these results are doubtful; see the notes after them.", "values": {"plasma_frequency_eV": 0.69, "rms_fermi_velocity_1e5_m_per_s": 1.97, "resistivity_times_mean_free_path_1e-16_ohm_m2": 234, "lowest_plasma_frequency_eV": 0.32, "highest_plasma_frequency_eV": 1.06, "resistivity_times_mean_free_path_along_best_axis_1e-16_ohm_m2": 108, "resistivity_times_mean_free_path_along_worst_axis_1e-16_ohm_m2": 765, "spin_polarisation_of_current_percent": 100}, "structure": {"cell": {"a": 9.379, "b": 2.85, "c": 4.795}, "sites": [["V", "4c", 0.1368, 0.25, 0.0767], ["O", "4c", 0.2691, 0.25, 0.3664], ["O", "4c", 0.4735, 0.25, 0.7109]], "relaxed_in": "r²SCAN+U (U = 1 eV on V)", "starting_structure": "a measured one from the Crystallography Open Database"}, "ground_state": {"method": "r²SCAN+U", "program": "dft", "energy_above_hull_meV_per_atom": 81, "magnetic_order": "ferromagnetic"}, "notes_on_the_results": {"notes": ["The plasma frequency is 1.06 eV along b, 0.46 along a and 0.32 along c, with a root mean square of 0.69.", "The resistivity times λ is 108 × 10⁻¹⁶ Ω m² along b, 450 along a and 765 along c, with a harmonic mean of 234.", "The mean plasma frequency is 0.69 eV for the majority spin and 0.00 eV for the minority spin, which add in squares. In these sums the two spins have 0.05 and 0.00 states per eV and atom. With one relaxation time, the current's spin polarisation is 100%, in favour of the majority spin.", "These figures aren't quite converged: between the two densest k-meshes that were used, the lowest, the middle and the highest plasma frequency differ by 0.00, 0.01 and 0.04 eV, and their root mean square by 3%.", "A check of the slopes at some points suggests that the interpolation makes the plasma frequency about 4% too low.", "In this method it has few carriers, whose number rests on a slight overlap of the bands, so these figures are only rough.", "The remaining notes are on the crystal's structure and ground state.", "Started from a learned potential's guess instead, DFT relaxes the crystal into another form, with space group Pnma and 10.74 Å³ per atom, which is 27 meV per atom lower.", "The crystal lies 81 meV per atom above another structure of this formula, one from our own calculations in space group P2_1/c.", "Another structure of this formula, a measured one (COD 3000344) in space group P2_1/c, lies 72 meV per atom below the crystal.", "The crystal comes out as a metal with its U, which suits insulators: a U favours moments, and an order of charges or orbitals that would open a gap can be missed."]}, "run_times": {"this_property": ["r²SCAN+U single point with band energies, 33 runs (12 atoms, 704 k-points, spin-polarised): from 12 s (bands at 115 k-points) to 56 s (bands at 836 k-points) on 16 vCPUs (AMD EPYC), summing to 16 min.", "BoltzTraP2, band interpolation and Boltzmann transport, 4 runs (12 atoms, 8 bands): from 4 s (115 irreducible k-points) to 22 s (1,820 irreducible k-points) on 4 vCPUs (AMD EPYC), summing to 37 s.", "BoltzTraP2, band interpolation and Boltzmann transport, 2 runs (12 atoms, 8 bands): 80 s (4,830 irreducible k-points) and 11 min (13,376 irreducible k-points) on 32 vCPUs.", "Together these used 11 vCPU-hours."]}}